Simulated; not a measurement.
{"material": "amorphous Nb₅₈Zr₄₂ oxide", "family": "optical oxide films and glasses", "design": {"base": "Nb", "second": "Zr", "second_percent": 42, "third": null, "third_percent": 0, "fourth": null, "fourth_percent": 0}, "nominal_atomic_percent": {"Nb": 17.63, "O": 69.6, "Zr": 12.77}, "method": "One cell of this glass, which learned potentials quenched from the melt and DFT then relaxed. One cell's values scatter about the glass's. Springs kept the hot anions from pairing. So fast a quench leaves more disorder than a real glass has, and the composition may really crystallise or unmix. VASP then calculated the cells in r²SCAN+rVV10 at one k-point, without spin. A cell counts as relaxed if no force is over 0.15 eV/Å. A learned potential proposes how the ions follow a strain or a field, and directions in which it slides are pinned. That can leave one cell's modulus a fifth too high. The moduli are Voigt's averages, an upper bound. Neighbours are counted within 1.32 times the cation's usual distance to its three nearest anions, and their means are over the cations. The mean bond length averages each kind of bond's median. The formation energy is from the elements' crystals and molecules, whose runs had their own cutoff and k-meshes, with no correction. The electrons' responses are plain r²SCAN's. The spectrum is of independent electrons on a finer mesh, with the empty bands raised by HSE06's shift. Tauc's line is fitted where α is 30,000 to 200,000 per cm, and no gap is given where it ends well below the cells' lowest transitions. The index is at 633 nm, from ε∞ in a finite field, with that spectrum's dispersion.", "check_against_measurements": {"summary": "Against measurements on dense films and bulk glasses of oxides and oxynitrides, this method's mean error, and its root-mean-square error in a change, were: density 1% low and 5% (45 cases); Young's modulus 18% low and 21% (29 cases); index 1% high and 3% (34 cases); dielectric constant κ 3% low and 37% (76 cases); Tauc gap 13% low and 23% (31 cases, and 1 with no value). Over amorphous materials of all sorts, they were 1% high and 2% for 50 bond lengths, and 1% high and 13% for 53 coordination numbers. No formation energy or thermal conductivity was compared.", "properties": {"density": {"bar": "met", "least_change_taken_as_resolved": "12%"}, "Young's modulus": {"bar": "missed, with an error in a change of 21% (23% among films), against a bar of 11% and 64% for predicting no change", "least_change_taken_as_resolved": "26%"}, "refractive index": {"bar": "missed, with an error in a change of 4.1% among films, against a bar of 3.5% and 19% for predicting no change", "least_change_taken_as_resolved": "7%"}, "dielectric constant κ": {"bar": "missed, with an error in a change of 37% (45% among films), against a bar of 15% and 90% for predicting no change", "least_change_taken_as_resolved": "57%"}, "Tauc gap": {"bar": "missed, with an error in a change of 23%, against a bar of 9% and 39% for predicting no change", "least_change_taken_as_resolved": "26%"}, "mean bond length": {"bar": "missed, with an error in a change of 2.7% among films, against a bar of 2% and 22% for predicting no change", "least_change_taken_as_resolved": "4%"}, "mean coordination number": {"bar": "missed, with an error in a change of 13% (15% among films), against a bar of 10% and 69% for predicting no change", "least_change_taken_as_resolved": "17%"}}}, "known_limit": "In the comparison with measurements, five of nine films with much La or Zr had a calculated κ of 1.6 to 1.8 times the measured one, though two of LaLuO₃ had a third too little. So a rise in κ that comes from adding either may not be real.", "atoms_in_the_cell": {"Nb": 18, "O": 71, "Zr": 13}, "density_g_per_cm3": 4.827, "youngs_modulus_gpa": 103.615, "mean_coordination": 6.065, "mean_bond_length_angstrom": 2.048, "formation_energy_ev_per_atom": -3.155, "static_dielectric_constant": 21.576, "refractive_index": 2.192, "tauc_gap_ev": 4.381, "bulk_modulus_gpa": 79.22, "shear_modulus_gpa": 40.411, "electronic_dielectric_constant": 4.587, "hse06_gap_between_levels_at_gamma_ev": 4.286, "failures": [], "structure_from_the_learned_potential": {"cubic_cell_side_angstrom": 11.149, "positions_angstrom": {"Nb": [[2.58, 10.755, 7.982], [2.839, 6.102, 0.426], [10.543, 3.346, 7.269], [5.695, 9.135, 3.722], [6.549, 8.074, 6.713], [0.234, 7.808, 4.733], [9.533, 2.359, 10.603], [7.573, 3.225, 8.267], [8.96, 7.366, 0.035], [3.423, 2.684, 9.919], [4.812, 5.607, 8.649], [10.206, 0.245, 7.431], [7.612, 3.272, 2.399], [8.632, 10.426, 4.335], [3.973, 2.939, 4.457], [0.402, 4.985, 9.829], [2.601, 9.926, 0.705], [9.71, 7.735, 8.164]], "O": [[4.794, 3.234, 2.735], [6.878, 1.603, 1.73], [8.248, 7.324, 9.416], [11.131, 3.448, 11.055], [9.882, 8.84, 3.921], [10.603, 8.292, 9.817], [9.324, 9.959, 8.346], [9.086, 1.777, 7.499], [2.825, 9.737, 2.565], [3.569, 9.748, 10.133], [4.824, 2.162, 5.848], [3.596, 1.273, 3.523], [10.784, 6.121, 8.281], [4.182, 3.76, 8.601], [6.593, 4.547, 1.591], [11.062, 8.11, 6.787], [4.461, 5.94, 10.446], [9.049, 0.593, 0.161], [7.325, 0.407, 5.158], [5.616, 7.598, 8.43], [7.704, 2.663, 10.091], [6.93, 3.785, 4.111], [7.54, 9.21, 2.73], [9.816, 6.465, 4.632], [5.233, 7.798, 5.51], [9.623, 3.697, 9.027], [4.576, 11.019, 8.07], [10.075, 6.987, 1.694], [0.909, 0.84, 3.768], [2.166, 3.362, 4.785], [3.4, 5.576, 2.157], [1.521, 6.38, 5.661], [7.277, 9.004, 4.995], [9.867, 5.622, 10.746], [2.833, 7.893, 0.616], [2.437, 4.01, 10.717], [6.519, 1.887, 7.691], [8.899, 0.211, 2.832], [10.532, 1.111, 9.485], [3.58, 6.126, 7.416], [6.533, 4.838, 8.28], [2.616, 8.834, 7.769], [0.911, 3.838, 8.325], [2.517, 1.23, 9.145], [7.566, 7.074, 1.159], [5.56, 10.595, 2.285], [9.231, 3.073, 1.29], [8.297, 7.321, 6.846], [4.148, 4.96, 4.546], [0.65, 4.202, 2.99], [4.687, 10.348, 4.88], [1.861, 6.251, 9.49], [6.568, 9.816, 7.43], [6.467, 10.233, 10.708], [0.995, 5.739, 0.589], [2.594, 0.243, 6.295], [3.175, 0.56, 0.816], [0.661, 10.636, 8.201], [8.989, 9.302, 0.412], [0.175, 1.822, 6.423], [9.944, 10.786, 5.692], [0.831, 10.191, 0.289], [1.354, 9.253, 4.92], [8.583, 4.092, 6.791], [7.166, 6.261, 4.16], [10.81, 4.255, 5.661], [9.365, 2.889, 3.99], [5.15, 7.591, 2.902], [1.13, 7.025, 3.285], [4.804, 2.314, 11.063], [8.864, 5.05, 2.742]], "Zr": [[4.758, 1.367, 1.767], [2.111, 5.4, 3.929], [5.367, 9.56, 9.288], [2.426, 10.799, 4.247], [7.547, 10.703, 1.237], [5.567, 5.488, 3.139], [0.179, 2.558, 4.326], [10.485, 4.86, 1.545], [1.734, 7.072, 7.591], [5.735, 0.426, 6.378], [8.766, 4.722, 4.858], [8.604, 7.304, 3.088], [10.322, 10.313, 10.329]]}}, "structure_relaxed_by_dft": {"cubic_cell_side_angstrom": 11.117, "positions_angstrom": {"Nb": [[2.508, 10.703, 7.968], [2.963, 6.115, 0.255], [10.525, 3.414, 7.236], [5.249, 9.295, 3.491], [6.66, 7.986, 6.873], [0.151, 7.617, 4.689], [9.672, 2.373, 10.649], [7.603, 3.117, 8.387], [8.818, 7.362, 11.055], [3.4, 2.843, 9.602], [5.063, 5.694, 8.383], [10.308, 0.281, 7.475], [7.696, 3.275, 2.405], [8.743, 10.364, 4.301], [3.944, 2.867, 4.428], [0.42, 5.098, 9.788], [2.681, 9.869, 0.718], [9.793, 7.883, 8.111]], "O": [[4.731, 3.267, 2.669], [6.911, 1.675, 1.68], [8.251, 7.325, 9.13], [0.081, 3.57, 11.025], [9.748, 8.764, 3.835], [10.558, 8.295, 9.821], [9.355, 10.045, 8.391], [9.158, 1.735, 7.538], [3.305, 9.629, 2.645], [3.413, 9.892, 10.044], [4.773, 2.019, 5.79], [3.549, 1.283, 3.421], [10.754, 6.183, 8.187], [4.247, 3.823, 8.301], [6.66, 4.547, 1.585], [0.065, 8.134, 6.669], [4.483, 5.904, 10.253], [9.256, 0.609, 0.346], [7.167, 11.039, 5.07], [5.487, 7.747, 8.609], [7.844, 2.368, 10.128], [6.83, 3.783, 4.081], [7.374, 9.225, 3.01], [9.575, 6.557, 4.782], [6.317, 6.111, 6.913], [9.63, 3.679, 9.047], [4.452, 11.033, 7.989], [9.907, 7.124, 1.565], [0.847, 0.832, 3.696], [2.125, 3.306, 4.758], [3.349, 5.538, 2.059], [1.594, 6.391, 5.476], [5.989, 8.476, 5.265], [9.801, 5.669, 10.692], [3.098, 7.908, 0.58], [2.421, 4.162, 10.47], [6.554, 1.816, 7.619], [8.959, 0.281, 2.884], [10.653, 1.149, 9.52], [3.597, 6.117, 7.331], [6.603, 4.544, 8.934], [2.698, 8.805, 7.655], [0.929, 3.955, 8.244], [2.468, 1.377, 8.919], [7.405, 7.138, 1.065], [5.6, 10.733, 2.174], [9.316, 3.188, 1.32], [8.502, 8.156, 6.621], [4.101, 4.899, 4.498], [0.661, 3.965, 2.867], [4.408, 10.353, 4.908], [1.839, 6.427, 9.444], [6.565, 9.85, 7.624], [6.41, 10.387, 10.758], [1.038, 5.866, 0.521], [2.209, 0.081, 6.244], [3.103, 0.537, 0.916], [0.682, 10.463, 8.51], [8.859, 9.302, 0.324], [0.216, 1.895, 6.414], [9.966, 10.79, 5.724], [0.861, 10.01, 0.523], [1.223, 9.085, 4.358], [8.516, 4.082, 6.861], [7.06, 6.249, 4.095], [10.697, 4.29, 5.587], [9.197, 2.889, 4.01], [5.043, 7.551, 2.96], [0.665, 6.547, 3.159], [4.671, 2.33, 10.858], [8.921, 5.125, 2.817]], "Zr": [[4.743, 1.509, 1.614], [2.078, 5.244, 3.805], [5.339, 9.67, 9.299], [2.36, 10.75, 4.21], [7.575, 10.725, 1.262], [5.485, 5.423, 3.069], [0.093, 2.532, 4.27], [10.565, 5.049, 1.583], [1.837, 7.041, 7.483], [5.751, 0.34, 6.433], [8.565, 4.752, 4.919], [8.438, 7.292, 3.024], [10.415, 10.325, 10.397]]}}, "run_times": ["melt and quench on the learned potential PET-MAD-S 1.6 (with VASP's single points, to correct its pressure), 6 runs (102 atoms): 8,045 to 9,606 s each on 4 vCPUs (AMD EPYC).", "r²SCAN+rVV10 relaxation in VASP, 6 runs (102 atoms): 293 to 1,374 s each on 16 vCPUs (AMD EPYC, Intel Xeon).", "r²SCAN response to a field in VASP, 4 runs (102 atoms): 1,147 to 5,376 s each on 16 vCPUs (AMD EPYC, Intel Xeon).", "r²SCAN response to a field in VASP (again, by damped steps, as the Born charges had missed their sum rule), 2 runs (102 atoms): 4,149 to 8,123 s each on 16 vCPUs (AMD EPYC, Intel Xeon).", "r²SCAN+rVV10 force constants in VASP, 4 runs (102 atoms): 280 to 1,205 s each on 16 vCPUs (AMD EPYC, Intel Xeon).", "r²SCAN+rVV10 elastic constants in VASP, 6 runs (102 atoms): 803 to 1,798 s each on 16 vCPUs (AMD EPYC, Intel Xeon).", "HSE06 levels in VASP, 4 runs (102 atoms): 254 to 416 s each on 16 vCPUs (AMD EPYC, Intel Xeon).", "r²SCAN optical spectrum in VASP, 4 runs (102 atoms): 563 to 1,286 s each on 16 vCPUs (AMD EPYC, Intel Xeon)."]}